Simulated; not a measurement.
{"formula": "SeI2", "space_group": "Fd-3m", "property": "spin–orbit splittings at the band edges", "method": {"name": "r²SCAN with spin–orbit coupling", "program": "dft", "known_error": "In our tests on 11 semiconductors with no atom heavier than tellurium, r²SCAN's split-off energies were typically 5% under the measured ones (in Carrier and Wei, arXiv:cond-mat/0403409), while its gaps are usually too narrow, and its spin splittings have had only one test against measurement (Sakano et al., arXiv:1205.3005)."}, "notes": ["The bands, and so the gap, were made self-consistent with spin–orbit coupling, with no atom moved.", "The crystal has an inversion, which with time reversal keeps every level twofold, so no band's spins are split.", "Coordinates of k are in the reciprocal axes of the conventional cell."], "caution": "The crystal's structure or ground state is in some doubt; see the notes after the results.", "structure": {"origin_choice": 2, "cell": {"a": 12.697}, "sites": [["Se", "8a", 0.125, 0.125, 0.125], ["I", "16c", 0, 0, 0]], "relaxed_in": "r²SCAN+rVV10", "starting_structure": "a calculated one from the Open Quantum Materials Database"}, "values": {"r²SCAN_gap_without_the_coupling_eV": 0.13, "r²SCAN_gap_with_the_coupling_eV": 0.17, "valence_top_at": "near k = (1, 0.33, 0)", "conduction_bottom_at": "Γ", "valence_spin_splitting_meV": 0, "valence_spin_splitting_coefficient_α_eV_Å": 0, "conduction_spin_splitting_meV": 0, "conduction_spin_splitting_coefficient_α_eV_Å": 0}, "ground_state": {"method": "r²SCAN+rVV10", "program": "dft", "energy_above_hull_meV_per_atom": 163, "magnetic_order": "none"}, "notes_on_the_results": {"notes": ["Without the coupling, neither edge is a threefold level that lies clear of the other bands, so no split-off energy is given.", "The remaining notes are on the crystal's structure and ground state.", "Another structure of this formula, one from the Materials Project in space group P4_2/mnm, whose strongest bonds, judged by their lengths, form chains, lies 33 meV per atom below the crystal.", "In r²SCAN+rVV10, a gap as narrow as this crystal's is often half the real one, or less."]}, "run_times": {"this_property": ["r²SCAN single point, 2 runs (6 atoms): 7 s (3×3×3 k-mesh) and 16 s (5×5×5 k-mesh) on 4 vCPUs (Intel Xeon).", "r²SCAN single point with band energies, 2 runs (6 atoms, 4×4×4 k-mesh): 10 s (bands at 5 k-points) and 22 s (bands at 21 k-points) on 4 vCPUs (Intel Xeon).", "r²SCAN+SOC single point with band energies (6 atoms, 3×3×3 k-mesh, with a search for the band edges over many further k-points): 10 s on 16 vCPUs (Intel Xeon).", "Together these used 6.3 vCPU-minutes."]}}